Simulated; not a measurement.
{"material": "amorphous SiO₂/largely crystalline HfO₂ with an oxide layer of 50% Y and 50% Zr", "family": "dipole layers between amorphous silica and largely crystalline hafnia", "design": {"dopant": "Y", "codopant": "Zr", "share": 50}, "added_cations_1e14_per_cm2": {"Y": 3.63, "Zr": 3.63}, "method": "Learned potentials made this structure. NEP89 quenched the two films, and PET-MAD relaxed them, and then, with every mass set to 25 u, melted the middle of the stack at 5000 K, held it at 3200 K for 4.5 ps, cooled it to 1400 K in 9 ps and then to 100 K, and relaxed it. r²SCAN at 500 eV (PAW, Γ point, dipole correction) then relaxed it for up to 12 steps, towards 0.12 eV/Å. Atoms tagged 0 stayed where the potentials put them, and those tagged 2 moved as one body. The undoped stacks' and crystalline oxides' values were calculated beforehand in the DFT code, with the same PAW files. A threshold shift is the vacuum step of a blank, which is the same stack with a layer of HfO₂, less this stack's.", "check_against_measurements": "This method missed its check: for six elements, differences between mean shifts were 0.32 V off, where 0.25 was allowed and predicting no change gives 0.44. That supports a large change's direction, and not its size. The other quantities are unchecked. Measured with Y alone, in other stacks: −0.14 V for 0.1 nm of its oxide, and −0.22 V for 0.7 nm (Zheng et al., IEEE Transactions on Electron Devices, 2022). No measured shift was compared for Zr.", "limits": "There is no silicon channel, gate metal or fixed charge, and the layer was put at the interface by hand. The potentials have no explicit long-range electrostatics. PET-MAD's energies favour large dipoles more than r²SCAN's do, so it probably exaggerates differences between layers. The slab's free faces can set its gap. The melt's height is fixed by an assumed volume for each oxide, which the added thickness mostly repeats.", "note": "This is one small glass. Its step scatters from glass to glass by 0.6 to 1.2 V, depending on the layer, so only the mean of many is a prediction. A state's shares are as the DFT code divides it among the atoms, and another division would give other shares.", "zero_of_the_shifts": "The blank only adds HfO₂ to HfO₂, which should shift nothing, yet its vacuum step lies 0.26 ± 0.05 V from that of the stack with no layer, for an unknown cause. So the zero of these shifts is unsure by about that much, and those from the blank were mostly more negative than the measured ones.", "threshold_shift_of_all_cells_V": {"mean": -0.286, "standard_error": 0.068, "cells": 128, "mean_from_the_stack_with_no_layer": -0.021}, "r2SCAN": {"vacuum_step_hafnia_less_silica_eV": -1.779, "slab_gap_eV": 4.07, "highest_filled_state_shares": {"O": 0.95, "Si": 0.04, "Hf": 0.0, "Y": 0.01, "Zr": 0.0}, "lowest_empty_state_shares": {"O": 0.4, "Si": 0.0, "Hf": 0.59, "Y": 0.0, "Zr": 0.01}, "threshold_shift_V": 1.005, "largest_force_left_eV_per_angstrom": 0.181, "dopants": {"Y": {"effective_coordination_number": 5.91, "oxygen_bond_angstrom": 2.347, "share_of_its_oxygens_on_Si": 0.39, "share_of_its_oxygens_on_Hf": 0.57}, "Zr": {"effective_coordination_number": 5.63, "oxygen_bond_angstrom": 2.083, "share_of_its_oxygens_on_Si": 0.14, "share_of_its_oxygens_on_Hf": 0.76}}, "Si_O_Si_bridges": 44, "oxygens_on_one_Si": 9, "O_O_bonds": 0}, "structure_from_the_learned_potentials": {"cell_angstrom": [10.5, 10.5, 29.0], "elements": "O O O O O O Si O O O O Si O Si O O O O O O Si Si O O O Si O O Si Si O O Si O O O Si Si O O O Si O Si O Si O O O O O Si Si Si O O Si Si O Si O Si O Si O O O Si O O O Si O O O Hf O O O Hf Hf Hf O O O Hf Hf O O O O O O O O O O O Hf O O Hf O Hf O Hf O O Hf Hf O O Hf O O Hf Hf Hf O O O O O Hf Hf Hf O O O O O O Hf O O O Hf Hf O O Hf Hf O O O Y O Y O Zr O O O O O Zr O Y O O Zr O O Y Zr O", "tags": "1000110101101101010001000110101111010011010010111001100011011011001000101211222212112122121222211111122121122121211221122221211112122112111222121111111111111111111111", "positions_angstrom": [[0.162, 4.796, 12.464], [0.661, 9.747, 8.066], [6.392, 0.08, 5.801], [7.056, 6.276, 7.691], [2.21, 6.697, 18.324], [6.67, 4.3, 9.557], [3.548, 4.322, 8.312], [8.693, 8.834, 14.227], [1.014, 5.761, 5.443], [2.329, 8.478, 9.75], [4.917, 10.273, 16.417], [2.032, 4.522, 5.742], [2.711, 6.4, 11.425], [6.317, 9.526, 9.832], [0.21, 8.219, 5.948], [8.777, 1.97, 9.32], [8.786, 9.761, 6.79], [3.818, 5.266, 9.554], [6.623, 9.384, 8.215], [3.448, 2.837, 8.96], [7.683, 5.137, 8.621], [3.074, 9.052, 13.141], [4.848, 4.446, 7.343], [6.923, 8.059, 5.865], [3.56, 4.6, 5.09], [10.362, 6.012, 9.427], [4.974, 3.566, 11.452], [0.083, 6.417, 7.854], [1.716, 9.899, 9.3], [8.781, 2.547, 7.815], [6.075, 8.059, 10.514], [2.662, 4.029, 11.711], [1.78, 7.6, 11.002], [3.262, 0.163, 13.024], [0.452, 0.403, 5.687], [0.567, 0.615, 13.373], [10.4, 6.648, 6.244], [6.131, 1.59, 6.368], [0.697, 4.674, 9.885], [6.902, 7.438, 12.938], [1.228, 3.154, 5.293], [1.088, 4.052, 11.36], [7.602, 1.926, 6.927], [0.953, 1.858, 6.254], [0.299, 7.163, 10.483], [5.069, 4.354, 5.736], [8.769, 5.804, 9.635], [5.256, 0.035, 10.49], [6.945, 2.095, 11.1], [2.431, 1.623, 6.863], [10.278, 2.245, 7.308], [0.402, 0.983, 11.81], [8.166, 1.157, 10.557], [3.51, 1.493, 8.055], [5.62, 2.829, 5.416], [5.017, 1.381, 7.522], [5.62, 7.466, 11.966], [6.531, 3.718, 11.057], [8.871, 6.285, 5.758], [3.793, 5.128, 11.191], [0.942, 0.073, 10.575], [7.275, 6.494, 6.099], [7.549, 4.383, 12.101], [7.746, 7.551, 14.326], [2.263, 4.556, 7.354], [8.531, 4.134, 7.683], [7.775, 10.138, 10.3], [10.399, 9.663, 6.62], [6.222, 5.468, 5.344], [3.064, 0.186, 8.865], [1.769, 8.543, 12.32], [7.186, 9.444, 6.68], [6.454, 1.078, 13.893], [4.05, 10.265, 23.898], [4.086, 9.287, 20.16], [9.449, 7.887, 19.749], [9.287, 2.619, 21.896], [7.546, 7.825, 23.852], [7.552, 10.268, 23.901], [5.798, 3.866, 23.48], [5.734, 2.896, 19.714], [7.549, 1.208, 22.375], [0.538, 1.474, 20.186], [7.445, 1.368, 20.177], [4.048, 2.572, 23.847], [2.039, 7.69, 16.373], [4.053, 6.453, 22.374], [9.3, 0.089, 22.087], [3.946, 1.976, 15.136], [4.047, 5.016, 23.906], [0.793, 9.203, 19.562], [2.293, 2.612, 21.895], [0.553, 5.012, 23.91], [9.294, 7.866, 21.895], [5.802, 0.09, 22.083], [7.576, 3.954, 19.614], [2.291, 4.094, 18.108], [5.686, 6.789, 18.133], [2.235, 2.731, 19.698], [8.979, 9.528, 18.651], [9.507, 4.076, 17.587], [5.802, 9.118, 23.472], [5.795, 2.616, 21.892], [5.754, 1.599, 15.723], [7.548, 5.017, 23.91], [5.172, 8.201, 16.65], [9.178, 2.826, 14.344], [0.543, 2.57, 23.851], [9.296, 3.867, 23.485], [7.544, 0.365, 18.334], [5.801, 5.337, 22.09], [2.37, 1.09, 18.272], [7.549, 6.456, 22.38], [3.348, 8.814, 17.869], [6.127, 9.371, 18.514], [2.303, 9.114, 23.473], [0.553, 6.45, 22.378], [9.324, 2.922, 19.835], [4.09, 1.47, 20.18], [2.309, 7.862, 21.888], [7.542, 2.574, 23.853], [4.056, 7.823, 23.846], [9.301, 5.34, 22.098], [2.405, 8.091, 19.791], [4.049, 1.204, 22.373], [0.508, 5.45, 18.197], [1.021, 9.433, 16.734], [0.591, 6.712, 20.24], [3.868, 6.812, 16.178], [0.558, 7.821, 23.845], [5.727, 1.521, 18.123], [2.301, 5.334, 22.088], [9.3, 9.119, 23.478], [9.262, 6.543, 18.321], [7.546, 7.158, 20.266], [0.551, 10.261, 23.904], [5.706, 7.908, 19.845], [4.176, 0.106, 18.545], [0.476, 4.006, 19.833], [2.298, 0.086, 22.084], [0.548, 1.202, 22.377], [2.299, 3.866, 23.48], [2.692, 8.862, 14.724], [5.802, 7.865, 21.888], [0.742, 2.481, 11.376], [7.419, 5.134, 17.659], [6.734, 7.688, 15.602], [2.137, 0.628, 15.085], [7.854, 0.724, 16.306], [3.898, 5.304, 18.51], [9.25, 1.593, 18.308], [0.307, 1.385, 16.249], [3.946, 3.964, 20.067], [5.474, 4.182, 18.101], [8.513, 6.112, 14.541], [9.095, 2.541, 16.359], [7.138, 3.28, 16.265], [4.929, 1.315, 12.192], [4.071, 6.645, 20.204], [0.78, 6.2, 16.337], [8.975, 4.568, 13.407], [5.105, 5.947, 11.786], [4.473, 8.368, 12.695], [8.7, 0.392, 14.039], [0.427, 0.204, 18.138], [9.22, 0.997, 11.795]]}, "structure_after_r2SCAN": {"cell_angstrom": [10.5, 10.5, 29.0], "elements": "O O O O O O Si O O O O Si O Si O O O O O O Si Si O O O Si O O Si Si O O Si O O O Si Si O O O Si O Si O Si O O O O O Si Si Si O O Si Si O Si O Si O Si O O O Si O O O Si O O O Hf O O O Hf Hf Hf O O O Hf Hf O O O O O O O O O O O Hf O O Hf O Hf O Hf O O Hf Hf O O Hf O O Hf Hf Hf O O O O O Hf Hf Hf O O O O O O Hf O O O Hf Hf O O Hf Hf O O O Y O Y O Zr O O O O O Zr O Y O O Zr O O Y Zr O", "tags": "1000110101101101010001000110101111010011010010111001100011011011001000101211222212112122121222211111122121122121211221122221211112122112111222121111111111111111111111", "positions_angstrom": [[0.14, 4.995, 12.4], [0.661, 9.747, 8.066], [6.392, 0.08, 5.801], [7.056, 6.276, 7.691], [1.801, 7.041, 17.88], [6.632, 4.324, 9.514], [3.548, 4.322, 8.312], [8.658, 8.916, 14.197], [1.014, 5.761, 5.443], [2.314, 8.52, 9.801], [4.425, 10.708, 16.019], [2.032, 4.522, 5.742], [2.665, 6.402, 11.419], [6.264, 9.597, 9.793], [0.21, 8.219, 5.948], [8.76, 1.974, 9.321], [8.786, 9.761, 6.79], [3.785, 5.292, 9.539], [6.623, 9.384, 8.215], [3.448, 2.837, 8.96], [7.683, 5.137, 8.621], [3.111, 9.104, 13.014], [4.848, 4.446, 7.343], [6.923, 8.059, 5.865], [3.56, 4.6, 5.09], [10.343, 6.044, 9.417], [4.948, 3.671, 11.409], [0.083, 6.417, 7.854], [1.709, 9.923, 9.289], [8.781, 2.547, 7.815], [5.987, 8.104, 10.384], [2.632, 4.051, 11.709], [1.742, 7.605, 11.007], [3.197, 0.198, 12.86], [0.452, 0.403, 5.687], [0.592, 0.677, 13.27], [10.4, 6.648, 6.244], [6.131, 1.59, 6.368], [0.706, 4.727, 9.854], [6.988, 7.52, 12.707], [1.228, 3.154, 5.293], [1.056, 4.149, 11.351], [7.602, 1.926, 6.927], [0.953, 1.858, 6.254], [0.257, 7.209, 10.476], [5.069, 4.354, 5.736], [8.757, 5.811, 9.642], [5.21, 0.124, 10.419], [6.919, 2.185, 11.082], [2.431, 1.623, 6.863], [10.278, 2.245, 7.308], [0.361, 1.074, 11.728], [8.107, 1.201, 10.56], [3.51, 1.493, 8.055], [5.62, 2.829, 5.416], [5.017, 1.381, 7.522], [5.619, 7.515, 11.838], [6.511, 3.793, 11.023], [8.871, 6.285, 5.758], [3.779, 5.141, 11.176], [0.93, 0.156, 10.527], [7.275, 6.494, 6.099], [7.509, 4.537, 12.029], [7.566, 7.751, 14.218], [2.263, 4.556, 7.354], [8.531, 4.134, 7.683], [7.712, 10.182, 10.321], [10.399, 9.663, 6.62], [6.222, 5.468, 5.344], [3.064, 0.186, 8.865], [1.744, 8.516, 12.368], [7.186, 9.444, 6.68], [6.4, 1.201, 13.664], [3.765, 10.622, 23.417], [3.786, 9.64, 19.747], [9.15, 8.19, 19.274], [9.002, 2.975, 21.415], [7.262, 8.182, 23.371], [7.267, 10.624, 23.419], [5.513, 4.223, 22.999], [5.444, 3.306, 19.224], [7.264, 1.564, 21.894], [0.312, 1.787, 19.696], [7.201, 1.743, 19.75], [3.763, 2.929, 23.366], [1.666, 7.82, 15.97], [3.768, 6.809, 21.893], [9.014, 0.445, 21.605], [3.894, 2.296, 14.461], [3.762, 5.372, 23.425], [0.5, 9.508, 19.127], [2.008, 2.969, 21.414], [0.268, 5.369, 23.429], [9.01, 8.223, 21.414], [5.516, 0.446, 21.602], [7.279, 4.318, 19.135], [1.985, 4.422, 17.613], [5.417, 7.165, 17.621], [1.977, 3.083, 19.208], [8.704, 9.821, 18.174], [9.211, 4.345, 17.246], [5.517, 9.474, 22.991], [5.51, 2.972, 21.411], [5.595, 1.914, 15.33], [7.263, 5.374, 23.429], [4.656, 8.531, 16.12], [9.117, 3.15, 14.059], [0.258, 2.927, 23.37], [9.012, 4.224, 23.004], [7.27, 0.674, 17.987], [5.516, 5.693, 21.609], [2.101, 1.412, 17.692], [7.264, 6.812, 21.899], [3.132, 9.054, 17.496], [5.81, 9.758, 18.073], [2.018, 9.471, 22.992], [0.268, 6.806, 21.897], [9.013, 3.281, 19.367], [3.784, 1.827, 19.7], [2.024, 8.218, 21.407], [7.257, 2.931, 23.372], [3.772, 8.18, 23.365], [9.016, 5.697, 21.617], [2.128, 8.429, 19.343], [3.764, 1.56, 21.892], [0.201, 5.717, 17.816], [0.818, 9.609, 16.324], [0.271, 7.017, 19.785], [3.512, 6.832, 15.983], [0.273, 8.177, 23.364], [5.477, 1.875, 17.691], [2.016, 5.691, 21.607], [9.015, 9.476, 22.997], [8.973, 6.858, 17.84], [7.247, 7.504, 19.781], [0.266, 10.618, 23.422], [5.402, 8.24, 19.338], [3.91, 0.447, 18.129], [0.212, 4.324, 19.423], [2.013, 0.443, 21.603], [0.263, 1.559, 21.896], [2.014, 4.223, 22.999], [2.939, 8.931, 14.644], [5.517, 8.222, 21.407], [0.648, 2.593, 11.357], [7.16, 5.547, 17.074], [6.33, 8.122, 15.204], [2.208, 0.859, 14.873], [7.571, 1.014, 16.005], [3.634, 5.697, 17.883], [9.003, 1.887, 17.924], [-0.149, 1.414, 15.781], [3.67, 4.315, 19.526], [5.214, 4.553, 17.567], [8.121, 6.263, 14.69], [8.799, 2.824, 16.016], [6.911, 3.571, 15.782], [4.828, 1.464, 12.099], [3.77, 6.978, 19.682], [0.438, 6.334, 15.865], [8.905, 4.918, 13.308], [5.071, 6.014, 11.758], [4.509, 8.433, 12.602], [8.855, 0.479, 14.036], [0.147, 0.481, 17.71], [9.191, 1.029, 11.769]]}, "run_times": ["melt and quench of 2 cells with the learned potential PET-MAD, 64 runs (166 atoms): 2,063 to 6,118 s each on 4 vCPUs (AMD EPYC, Intel Xeon).", "r²SCAN relaxation, 128 runs (166 atoms): 125 to 1,102 s each on 16 vCPUs (AMD EPYC, Intel Xeon).", "HSE06 single point, 4 runs (166 atoms): 423 to 1,475 s each on 16 vCPUs (AMD EPYC, Intel Xeon)."]}